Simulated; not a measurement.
{"material": "ZrMo₂ on ZnO(10-10)", "family": "contacts to zinc oxide and gallium oxide", "design": {"semiconductor": "ZnO", "face": "(10-10)", "contact": "ZrMo2"}, "name": "ZrMo₂ on ZnO(10-10)", "semiconductor": "ZnO", "semiconductor_face": "(10-10)", "contact": "ZrMo2", "contact_structure": "relaxed from COD 1522745", "contact_space_group": "Fd-3m", "spin": "none, so any magnetic order is left out", "terminating_element": null, "segregated_element": null, "method": "Periodic cells of alternating semiconductor and contact, each with two interfaces and its own orientation of the contact, which takes the strain. The learned potential PET-MAD chose each cell's endings and arrangement. Our DFT code then relaxed all but the semiconductor's middle in r²SCAN (PAW, 480 eV). A barrier joins r²SCAN's Fermi level to the bulk's HSE06 band edges through the electrostatic potential in that middle, with spin–orbit coupling in the valence edge. It and the interface energy are means of the cell's two interfaces. The interface energy is against the bulk semiconductor and the strained contact, whose strain energy is the learned potential's, at the chemical potentials given, which are in the middle of any range that is left free, and against the pure element for any added atoms. That with no reservoir has each cell at the potentials that favour it least, of those that the two crystals allow. A relaxation has settled once its forces are under 0.12 eV/Å and the next step promises under 0.03 eV, or once they are under 0.35 eV/Å and two steps have gained under 0.03 eV.", "check_against_measurements": {"summary": "This method failed its comparison with measurements on such contacts. Against published electron barriers of 28 contacts on ZnO and β-Ga₂O₃, it was 0.57 eV off (root mean square), and 0.28 eV too low on average. The difference between two contacts was 0.75 eV off, which is worse than the 0.25 eV of predicting none, as it makes barriers vary with the metal far more than measured ones do. Compounds and interface energies are unchecked. That comparison came before the search was made to favour stoichiometric faces, and a rerun of most of its cases was still worse than predicting none. The calculated gaps of ZnO and β-Ga₂O₃ are only 2.50 and 4.19 eV, against a measured 3.35 (as quoted in Allen's thesis, University of Canterbury, 2008) and 4.88 (as quoted by Mock et al., Physical Review B 96, 245205, 2017), so hole barriers are probably too low. So these values are this method's, and aren't known to be a real contact's.", "properties": {}}, "notes": ["every interface is clean and at 0 K; the search lets the outer 3 to 4 Å of each crystal mix, which for a reactive metal can take up most or all of the contact, as that may be only 11 Å thick", "the search is short and can miss the lowest arrangement, and the barriers have no image lowering or band bending", "the k-mesh is shifted to leave out the zone's centre, so states at a band's very edge aren't sampled; a negative barrier means that the Fermi level lies in the band, and its size is rough", "VASP supplied the band edges' small steps from the k-mesh to the true extrema, and the spin–orbit shift", "in choosing the cells, any more or less O than a stoichiometric face has was priced at whichever end of the semiconductor's range of chemical potentials favours it least"], "caution": "Some of these results are doubtful; see the notes after them.", "electron_barrier_eV": -0.15, "hole_barrier_eV": 2.64, "hse06_band_gap_eV": 2.5, "interface_energy_J_per_m2": -1.81, "interface_energy_with_no_reservoir_J_per_m2": -0.39, "values_are": "means over the cells", "cells_without_a_result": 0, "barrier_standard_error_eV": 0.28, "barrier_standard_error_is": "from the difference between a cell's two interfaces", "chemical_potentials_against_the_elements_eV": {"Zn": -1.64, "O": -1.64, "Zr": -0.2, "Mo": -0.1}, "cells": [{"contact_face": "(111)", "contact_strains_percent": [4.5, -2.7], "area_angstrom2": 50.8, "formula": "Mo26O50Zn45Zr17", "electron_barrier_eV": -0.15, "hole_barrier_eV": 2.64, "interface_energy_J_per_m2": -1.81, "rough_electron_barriers_at_the_semiconductors_upper_and_lower_faces_from_the_field_in_its_middle_eV": [0.13, -0.42], "k_mesh": [6, 4, 1], "largest_force_eV_per_angstrom": 0.069, "relaxation_settled": true, "thickest_mixed_layer_angstrom": 2.0, "contact_atoms": 43, "contact_atoms_over_3.6_angstrom_from_the_semiconductors": 22, "structure_from_the_learned_potential": {"lattice_angstrom": [[0.0, 5.226, 0.0], [-9.716, 0.0, 0.0], [-1.21, -1.78, 37.556]], "species": ["Mo", "Mo", "Mo", "Mo", "Mo", "Mo", "Zr", "Zr", "Mo", "Mo", "Zr", "Zr", "O", "O", "Zn", "O", "Zn", "Zn", "O", "Zn", "Zr", "O", "Zn", "O", "Zn", "Zn", "O", "O", "O", "Zn", "O", "O", "O", "Zn", "Zn", "Zn", "Zn", "O", "Zn", "O", "Zn", "O", "Zn", "O", "Zn", "O", "Zn", "O", "Zn", "O", "Zn", "O", "Zn", "O", "Zn", "O", "Zn", "O", "Zn", "O", "Zn", "O", "Zn", "O", "Zn", "O", "Zn", "O", "Zn", "O", "Zn", "O", "Zn", "O", "Zn", "O", "Zn", "O", "Zn", "O", "Zn", "O", "Zn", "O", "O", "Zn", "Zn", "O", "Zn", "O", "O", "Zn", "Zn", "O", "O", "Zn", "Zn", "O", "O", "Zn", "Zn", "Zn", "O", "Zr", "O", "O", "O", "Zr", "Mo", "Mo", "O", "O", "Zr", "Zr", "Mo", "Mo", "Mo", "Mo", "Mo", "Mo", "Zr", "Zr", "Mo", "Mo", "Zr", "Zr", "Mo", "Mo", "Mo", "Mo", "Mo", "Mo", "Zr", "Zr", "Mo", "Mo", "Zr", "Zr"], "cartesian_positions_angstrom": [[-1.482, 4.325, -14.615], [-1.487, 1.729, -14.575], [-8.705, 0.348, -14.561], [-3.954, 3.029, -14.492], [-6.366, 1.702, -14.461], [-6.327, 4.292, -14.403], [-3.911, 0.44, -12.987], [-8.663, 2.953, -12.802], [-0.664, 0.438, -12.569], [-5.23, 2.906, -12.212], [-2.159, 3.206, -11.92], [-7.065, 0.22, -11.47], [-8.886, 1.325, -11.379], [-5.202, 1.027, -11.354], [-2.276, 0.649, -10.569], [-8.273, 3.765, -10.562], [-4.448, 4.601, -10.297], [-0.268, 4.762, -10.02], [-1.308, 2.71, -10.028], [-6.149, 2.972, -9.458], [-9.095, 2.158, -9.383], [-7.182, 1.229, -9.329], [-3.395, 2.657, -9.227], [-3.53, 0.701, -9.102], [-0.041, 5.147, -7.602], [-6.556, 0.153, -7.6], [-9.598, 3.031, -7.572], [-6.479, 3.378, -7.546], [-3.203, 3.24, -7.4], [-3.277, 5.219, -7.31], [-8.172, 0.608, -6.568], [-4.969, 0.681, -6.551], [-1.582, 0.554, -6.52], [-4.893, 2.66, -6.529], [-1.574, 2.532, -6.531], [-7.975, 2.593, -6.479], [-4.871, 0.023, -4.662], [-4.86, 3.268, -4.68], [-1.615, -0.022, -4.623], [-1.607, 3.223, -4.708], [-8.1, 0.019, -4.666], [-8.092, 3.257, -4.683], [-6.478, 2.62, -3.74], [-6.478, 0.64, -3.74], [-3.239, 2.62, -3.74], [-3.239, 0.64, -3.74], [0.0, 2.62, -3.74], [0.0, 0.64, -3.74], [-3.239, 0.008, -1.87], [-3.239, 3.253, -1.87], [0.0, 0.008, -1.87], [0.0, 3.253, -1.87], [-6.478, 0.008, -1.87], [-6.478, 3.253, -1.87], [-4.858, 2.62, -0.935], [-4.858, 0.64, -0.935], [-1.619, 2.62, -0.935], [-1.619, 0.64, -0.935], [-8.097, 2.62, -0.935], [-8.097, 0.64, -0.935], [-1.619, 0.008, 0.935], [-1.619, 3.253, 0.935], [-8.097, 0.008, 0.935], [-8.097, 3.253, 0.935], [-4.858, 0.008, 0.935], [-4.858, 3.253, 0.935], [-3.239, 2.62, 1.87], [-3.239, 0.64, 1.87], [0.0, 2.62, 1.87], [0.0, 0.64, 1.87], [-6.478, 2.62, 1.87], [-6.478, 0.64, 1.87], [0.0, 0.008, 3.74], [0.0, 3.253, 3.74], [-6.478, 0.008, 3.74], [-6.478, 3.253, 3.74], [-3.239, 0.008, 3.74], [-3.239, 3.253, 3.74], [-1.612, 2.607, 4.685], [-1.616, 0.612, 4.724], [-8.1, 2.613, 4.635], [-8.103, 0.638, 4.663], [-4.86, 2.626, 4.618], [-4.851, 0.656, 4.675], [-4.844, 3.353, 6.454], [-8.118, 5.234, 6.508], [-1.6, 5.144, 6.558], [-8.174, 3.258, 6.49], [-4.845, 0.098, 6.56], [-1.603, 3.14, 6.639], [-6.51, 0.847, 7.339], [-6.476, 2.824, 7.336], [-3.316, 2.579, 7.372], [-3.182, 0.556, 7.538], [-9.707, 0.497, 7.6], [-9.661, 2.471, 7.612], [-0.099, 4.388, 9.1], [-6.637, 3.915, 9.1], [-4.233, 2.419, 9.16], [-6.79, 0.664, 9.249], [-3.123, 0.726, 9.495], [-8.196, 2.688, 9.86], [-1.521, 4.965, 10.275], [-5.277, 3.366, 10.47], [-4.016, 4.871, 11.026], [-8.639, 5.09, 11.095], [-2.533, 2.034, 11.152], [-0.569, 1.095, 11.564], [-7.231, 1.147, 11.975], [-2.336, 3.935, 12.062], [-5.436, 2.123, 12.112], [-0.566, 3.02, 12.306], [-3.655, 1.148, 12.666], [-8.42, 3.78, 12.716], [-6.022, 2.481, 14.159], [-1.176, 2.574, 14.272], [-1.188, 5.221, 14.319], [-8.432, 1.161, 14.312], [-3.602, 3.852, 14.33], [-6.059, 5.047, 14.351], [-8.432, 3.814, 15.935], [-3.599, 1.235, 15.931], [-5.21, 3.824, 16.47], [-0.329, 1.228, 16.475], [-6.785, 1.215, 17.033], [-1.933, 3.847, 17.033], [-6.795, 3.83, 18.668], [-1.926, 1.232, 18.659], [-4.36, 5.158, 18.678], [-9.218, 2.523, 18.665], [-4.365, 2.541, 18.656], [-9.208, 5.133, 18.669], [-6.8, 1.231, 20.322], [-1.924, 3.844, 20.278], [-3.549, 1.236, 20.86], [-8.39, 3.826, 20.886], [-5.163, 3.851, 21.378], [-0.274, 1.208, 21.409]]}, "structure_relaxed_in_r2scan": {"lattice_angstrom": [[0.0, 5.226, 0.0], [-9.716, 0.0, 0.0], [-1.275, -1.817, 37.503]], "species": ["Mo", "Mo", "Mo", "Mo", "Mo", "Mo", "Zr", "Zr", "Mo", "Mo", "Zr", "Zr", "O", "O", "Zn", "O", "Zn", "Zn", "O", "Zn", "Zr", "O", "Zn", "O", "Zn", "Zn", "O", "O", "O", "Zn", "O", "O", "O", "Zn", "Zn", "Zn", "Zn", "O", "Zn", "O", "Zn", "O", "Zn", "O", "Zn", "O", "Zn", "O", "Zn", "O", "Zn", "O", "Zn", "O", "Zn", "O", "Zn", "O", "Zn", "O", "Zn", "O", "Zn", "O", "Zn", "O", "Zn", "O", "Zn", "O", "Zn", "O", "Zn", "O", "Zn", "O", "Zn", "O", "Zn", "O", "Zn", "O", "Zn", "O", "O", "Zn", "Zn", "O", "Zn", "O", "O", "Zn", "Zn", "O", "O", "Zn", "Zn", "O", "O", "Zn", "Zn", "Zn", "O", "Zr", "O", "O", "O", "Zr", "Mo", "Mo", "O", "O", "Zr", "Zr", "Mo", "Mo", "Mo", "Mo", "Mo", "Mo", "Zr", "Zr", "Mo", "Mo", "Zr", "Zr", "Mo", "Mo", "Mo", "Mo", "Mo", "Mo", "Zr", "Zr", "Mo", "Mo", "Zr", "Zr"], "cartesian_positions_angstrom": [[-1.414, 4.348, -14.601], [-1.431, 1.76, -14.555], [-8.652, 0.368, -14.536], [-3.877, 3.064, -14.505], [-6.323, 1.706, -14.45], [-6.271, 4.307, -14.407], [-3.882, 0.482, -12.955], [-8.599, 2.972, -12.763], [-0.643, 0.481, -12.536], [-5.256, 2.948, -12.218], [-2.136, 3.194, -11.916], [-7.03, 0.276, -11.49], [-8.868, 1.373, -11.34], [-5.184, 1.076, -11.336], [-2.264, 0.648, -10.53], [-8.268, 3.785, -10.528], [-4.456, 4.582, -10.336], [-0.286, 4.721, -10.024], [-1.251, 2.729, -10.03], [-6.189, 2.999, -9.537], [-9.059, 2.18, -9.364], [-7.171, 1.219, -9.325], [-3.466, 2.642, -9.252], [-3.567, 0.7, -9.102], [-0.06, 5.13, -7.595], [-6.571, 0.154, -7.636], [-9.598, 3.026, -7.535], [-6.492, 3.384, -7.567], [-3.212, 3.235, -7.408], [-3.29, 5.216, -7.329], [-8.177, 0.615, -6.566], [-4.988, 0.683, -6.553], [-1.602, 0.557, -6.518], [-4.908, 2.663, -6.555], [-1.582, 2.535, -6.551], [-7.968, 2.599, -6.473], [-4.874, 0.024, -4.683], [-4.863, 3.266, -4.684], [-1.613, -0.024, -4.639], [-1.608, 3.22, -4.702], [-8.1, 0.022, -4.685], [-8.09, 3.261, -4.668], [-6.478, 2.62, -3.74], [-6.478, 0.64, -3.74], [-3.239, 2.62, -3.74], [-3.239, 0.64, -3.74], [0.0, 2.62, -3.74], [0.0, 0.64, -3.74], [-3.239, 0.008, -1.87], [-3.239, 3.253, -1.87], [0.0, 0.008, -1.87], [0.0, 3.253, -1.87], [-6.478, 0.008, -1.87], [-6.478, 3.253, -1.87], [-4.858, 2.62, -0.935], [-4.858, 0.64, -0.935], [-1.619, 2.62, -0.935], [-1.619, 0.64, -0.935], [-8.097, 2.62, -0.935], [-8.097, 0.64, -0.935], [-1.619, 0.008, 0.935], [-1.619, 3.253, 0.935], [-8.097, 0.008, 0.935], [-8.097, 3.253, 0.935], [-4.858, 0.008, 0.935], [-4.858, 3.253, 0.935], [-3.239, 2.62, 1.87], [-3.239, 0.64, 1.87], [0.0, 2.62, 1.87], [0.0, 0.64, 1.87], [-6.478, 2.62, 1.87], [-6.478, 0.64, 1.87], [0.0, 0.008, 3.74], [0.0, 3.253, 3.74], [-6.478, 0.008, 3.74], [-6.478, 3.253, 3.74], [-3.239, 0.008, 3.74], [-3.239, 3.253, 3.74], [-1.61, 2.612, 4.706], [-1.614, 0.619, 4.71], [-8.099, 2.618, 4.664], [-8.103, 0.642, 4.656], [-4.863, 2.628, 4.634], [-4.85, 0.661, 4.663], [-4.849, 3.369, 6.447], [-8.097, 5.246, 6.52], [-1.588, 5.174, 6.57], [-8.147, 3.27, 6.504], [-4.835, 0.11, 6.568], [-1.588, 3.167, 6.636], [-6.491, 0.852, 7.348], [-6.454, 2.837, 7.404], [-3.302, 2.626, 7.387], [-3.174, 0.594, 7.518], [-9.691, 0.527, 7.59], [-9.644, 2.499, 7.645], [-0.101, 4.421, 9.109], [-6.632, 3.924, 9.155], [-4.23, 2.484, 9.133], [-6.767, 0.663, 9.275], [-3.11, 0.799, 9.492], [-8.169, 2.709, 9.888], [-1.524, 5.008, 10.238], [-5.213, 3.4, 10.522], [-4.015, 4.944, 10.984], [-8.666, 5.046, 11.093], [-2.538, 2.072, 11.126], [-0.579, 1.112, 11.561], [-7.246, 1.132, 11.947], [-2.357, 3.968, 12.07], [-5.436, 2.043, 12.029], [-0.606, 3.042, 12.314], [-3.649, 1.163, 12.659], [-8.455, 3.765, 12.713], [-6.035, 2.446, 14.093], [-1.199, 2.542, 14.287], [-1.217, 5.215, 14.32], [-8.47, 1.127, 14.312], [-3.627, 3.835, 14.311], [-6.068, 5.027, 14.334], [-8.452, 3.786, 15.927], [-3.633, 1.196, 15.914], [-5.229, 3.788, 16.458], [-0.357, 1.198, 16.492], [-6.817, 1.191, 17.0], [-1.964, 3.808, 17.013], [-6.807, 3.814, 18.645], [-1.948, 1.2, 18.64], [-4.383, 5.132, 18.652], [-9.229, 2.498, 18.656], [-4.383, 2.513, 18.613], [-9.223, 5.11, 18.643], [-6.8, 1.21, 20.286], [-1.92, 3.819, 20.256], [-3.549, 1.208, 20.797], [-8.398, 3.804, 20.833], [-5.178, 3.831, 21.351], [-0.261, 1.18, 21.371]]}}], "notes_on_the_results": {"notes": ["in cell 1 one or more of the contact's atoms have at least four O neighbours, as in their oxide, which the mixed layer's thickness can miss; the barrier is that of this reacted interface", "in cell 1 the two interfaces together hold much more O than the semiconductor's formula gives, as the search could add and remove atoms; a real contact with less O to draw on could have another barrier", "at electron barriers under 0.37 eV the Fermi level is inside r²SCAN's own conduction band, whose electrons may hold the barrier up", "in its cell the two crystals have mixed, so the interface isn't abrupt: the barrier there is that of the mixed layer found, and not of the contact's own crystal and face, and the interface energy includes the heat of that reaction, as far as this thin cell and short search let it go", "the search could add or remove atoms at the chemical potentials given, as if from a reservoir, and the interface energy includes what that gained; had the two crystals been their only source, with pure elements left over, the same cells would give −0.39 J/m², or less if those elements reacted in turn"]}, "run_times": ["structure search with the learned potential PET-MAD (138 atoms): 654 s on 16 vCPUs (AMD EPYC).", "r²SCAN relaxation in our DFT code (138 atoms): 196 s on 16 vCPUs (AMD EPYC).", "r²SCAN single point in our DFT code (138 atoms): 612 s on 16 vCPUs (AMD EPYC)."]}